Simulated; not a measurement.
{"formula": "Rb2NaCoH6", "space_group": "Fm-3m", "property": "refractive index and optical absorption", "method": {"name": "r²SCAN by independent particles, moved to HSE06's gap, without excitons, local fields, phonons or spin–orbit coupling", "program": "dft"}, "notes": ["The onsets share the error of HSE06's gap. In our tests on eight compounds of Cr, Fe, Co or Ni without moments, HSE06's gap was always wider than the measured one, by 0.5 to 2.3 eV, about as much as it lay above plain r²SCAN's.", "The remaining notes are on the crystal's structure and ground state.", "The gap in r²SCAN is typically 20 to 30% too narrow, by our tests."], "caution": "Some of these results are doubtful; see the notes after them.", "values": {"refractive_index_at_long_wavelengths": 1.74, "electronic_permittivity": 3.04, "refractive_index_at_589_nm": 1.78, "abbe_number": 31, "onset_of_direct_absorption_at_1_per_μm_eV": 5.41, "onset_above_band_gap_eV": 1.56, "onset_of_direct_absorption_at_10_per_μm_eV": 5.56, "direct_absorption_at_589_nm_per_μm": 0, "efficiency_of_an_ideal_solar_cell_0.5_μm_thick_by_direct_absorption_percent": 0.0}, "structure": {"cell": {"a": 8.12}, "sites": [["Rb", "8c", 0.25, 0.25, 0.25], ["Na", "4a", 0, 0, 0], ["Co", "4b", 0.5, 0.5, 0.5], ["H", "24e", 0.3055, 0, 0]], "relaxed_in": "r²SCAN", "starting_structure": "a calculated one from the Alexandria database"}, "ground_state": {"method": "r²SCAN", "program": "dft", "energy_above_hull_meV_per_atom": 23, "magnetic_order": "none"}, "notes_on_the_results": {"notes": ["The shift to HSE06's gap, of 1.97 eV, is probably set by d or f levels. It would then be false for the other transitions, and this spectrum far from the real one.", "Every transition is moved up by 1.97 eV, which makes the least direct gap 3.87 eV, as in HSE06. The band gap in HSE06 is 3.84 eV, and without phonons nothing is absorbed between the two.", "The transition across r²SCAN's least direct gap, at X, is forbidden or nearly so: its Kane energy 2|p|²/m is under 0.01 eV. The first transition at that point whose mean Kane energy is 1 eV or more lies 1.55 eV higher.", "Direct absorption that is under 1 per μm, but can still matter in a thick piece, begins at the least direct gap of 3.87 eV.", "Up to 11 eV, the mean ε₂, smoothed by 0.1 eV, has peaks of 5.0 at 6.4 eV, 5.2 at 7.1 eV and 4.0 at 9.0 eV.", "The shift exceeds the gap that it corrects, so the strength of the absorption near the edge is uncertain.", "Spin–orbit coupling, which is left out, narrows the band gap by 0.06 eV, and may move the onsets by as much.", "If this gap lies between the filled and the empty d levels of Co, HSE06 may overstate it, since in pyrite it sets such levels over 1 eV farther apart than GW does (Zhang and Jiang, 2021, Front. Chem. 9, 747972). The onsets would then be too high, and the index too low."], "on_the_method": {"known_error": "In our test on pyrite, in which so large a shift was set by d levels, this method put the edge of absorption over 1 eV too high."}}, "run_times": {"this_property": ["HSE06 single point (10 atoms, 4×4×4 k-mesh): 7 s on 16 vCPUs (Intel Xeon).", "r²SCAN single point with independent-particle optics (10 atoms, 5×5×5 k-mesh, 60 bands, k·p interpolation between the k-points): 33 s on 4 vCPUs (Intel Xeon).", "r²SCAN single point with independent-particle optics (10 atoms, 5×5×5 k-mesh, 1 k-point for the optics, 20 empty bands): 9 s on 4 vCPUs (Intel Xeon).", "Together these used 4.7 vCPU-minutes."]}}